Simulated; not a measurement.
{"formula": "Ca6AgGa", "space_group": "I4/mmm", "property": "optical response and colour of a metal", "method": {"name": "r²SCAN", "program": "dft", "known_error": "In our tests on 21 metals, its reflectance near 633 nm missed the measured one by 4 percentage points in the median, but by 19 to 28 in copper, TiN and AuAl₂, and in an earlier test by 38 in VN."}, "notes": ["The spectrum is that of independent particles, without local fields or spin–orbit coupling. The free electrons' damping isn't calculated, but taken as 0.1 eV. The transitions between bands are smeared by 0.1 eV, and their lifetimes, which would smooth peaks and dips, are left out.", "A reflectance is a flat surface's at normal incidence, and the colour is that of its mirror reflection in daylight. They and ε are means over polarisations. The film is free-standing and has that mean ε, and the sunlight is AM1.5G. The sphere is far smaller than the wavelength, and a value for a range is a mean over photon energy. The dip is the lowest clear local minimum from 390 to 750 nm, and its place is only rough.", "The lowest plasmon is taken as the first energy at which ε₁ rises through zero with an ε₂ under 2, or under 5 if that zero is sharp. The strongest peak of energy loss can lie far higher. Over 8 eV ε₁ often grazes zero, so the plasmon can be many eV wide, and another zero could have counted. Its energy hasn't been tested against measurement."], "values": {"unscreened_plasma_energy_of_free_electrons_eV": 3.55, "least_unscreened_plasma_energy_over_polarisations_eV": 3.43, "polarisation_of_plasmon_and_onset": "none, as they are those of the mean ε", "lowest_plasmon_eV": 9.84, "interband_onset_eV": null, "reflectance_percent": {"450 nm": 47, "550 nm": 69, "633 nm": 76, "650 nm": 77}, "permittivity_at_633_nm": {"ε1": -9.5, "ε2": 5.0}, "dip_in_reflectance": {"wavelength_nm": 400, "reflectance_percent": 36}, "interband_ε2": {"0.5 eV": 69, "0.75 eV": 35, "1 eV": 22, "1.25 eV": 19, "1.5 eV": 11, "2 eV": 4.5, "3 eV": 3.5, "5 eV": 3.6}, "plasmonic_quality_−ε1/ε2_at_633_nm": 1.9, "colour_CIELAB": {"L*": 86, "a*": -1, "b*": 19, "C*": 19}, "sunlight_absorbed_by_an_opaque_piece_percent": 29, "daylight_through_a_10_nm_film_percent": 61, "width_of_hyperbolic_range_eV": 0.0, "absorption_of_a_small_sphere_in_water_um2_per_um3": {"400 to 700 nm": 58, "700 to 1350 nm": 5.0}, "mean_interband_ε2_from_800_to_2500_nm": 27}, "structure": {"cell": {"a": 5.317, "c": 18.976}, "sites": [["Ca", "4e", 0, 0, 0.2512], ["Ca", "8g", 0, 0.5, 0.0918], ["Ag", "2a", 0, 0, 0], ["Ga", "2b", 0, 0, 0.5]], "relaxed_in": "r²SCAN", "starting_structure": "a calculated one from the Alexandria database"}, "ground_state": {"method": "r²SCAN", "program": "dft", "energy_above_hull_meV_per_atom": 51, "magnetic_order": "none"}, "notes_on_the_results": {"notes": ["The free electrons' plasma energy is 3.55 eV (3.4 across c and 3.8 along c). The mean ε₁ first rises through zero at 4.19 eV, but with an ε₂ of 2.6 that is too damped to count as a plasmon. With such a loss a zero counts only if its width is under a fifth of its energy, and this one's width is 2.64 eV. The lowest zero that is sharp, or has little loss, is the plasmon at 9.84 eV.", "Up to 8 eV, the mean ε₂ of the transitions between bands has local peaks of 3.9 at 3.2 eV and 3.5 at 5.0 eV. It is already over 1 at 0.3 eV, the lowest energy that is looked at, so no onset is given. A clear window, in which it stays under 1 just above the plasmon, is looked for only where the plasmon lies under 5 eV.", "Between 0.5 and 5 eV, a small sphere of it in water absorbs with its most prominent peak at 2.64 eV, where its cross-section for each volume is 97 μm² per μm³ and ε is −3.5 + 2.6i for the polarisation that absorbs most. The sphere's plasmon needs ε₁ near −3.5 and a small ε₂.", "From 3.99 eV to 4.59 eV, ε₁ is negative for one polarisation and positive for another, and that is the widest of several such stretches. But to count as hyperbolic it has to be larger in size than ε₂ in both, and no such range is 0.05 eV wide. Within that stretch it comes nearest at 4.12 eV, where ε is −0.36 + 2.6i across c and 0.30 + 2.3i along c."]}, "run_times": {"this_property": ["r²SCAN single point with independent-particle optics (8 atoms, 243 k-points, 149 bands, k·p interpolation between the k-points): 1.7 min on 4 vCPUs (AMD EPYC)."]}}